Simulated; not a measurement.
{"formula": "BaInF6", "space_group": "P2/c", "property": "electric field gradients and quadrupole couplings", "method": {"name": "r²SCAN", "program": "dft", "known_error": "In our tests on 74 crystals, none a known magnet or with a U, 83 quadrupole couplings lay typically 10% from the measured ones, but small ones can be far off, and in four salts with nearly degenerate d orbitals Fe's Mössbauer splittings were mostly 1.6 to 3 times too large."}, "notes": ["The gradients are for atoms at rest. Vzz is the tensor's principal value of largest size. A coupling is the size of eQVzz/h, for the isotope's tabulated quadrupole moment Q (Stone, IAEA, INDC(NDS)-0833, 2021). A site's number counts its element's sites in the structure's order.", "Spin–orbit coupling is left out, which can move the gradients at and beside In. In our tests it moved some heavy elements' by next to nothing, and Bi's in Bi₂Se₃ by over half.", "The gradients are those of the magnetic state, whose order, uneven filling of the orbitals or slight distortion can give a site a gradient or an asymmetry that the structure's symmetry forbids. Where it makes a site's atoms differ, the largest is given. An NQR line leaves out the hyperfine field of that order, which would split it.", "The remaining notes are on the crystal's structure and ground state.", "Where the moments lie on non-metals, the gap in r²SCAN can be far narrower than a hybrid functional's.", "r²SCAN can choose the wrong magnetic order, or give one to a crystal that really has none."], "caution": "The crystal's structure or ground state is in some doubt; see the notes after the results.", "structure": {"cell": {"a": 4.73, "b": 7.811, "c": 6.702, "beta": 97.64}, "sites": [["Ba", "2e", 0, 0.2233, 0.25], ["In", "2f", 0.5, 0.7561, 0.25], ["F", "4g", 0.1494, 0.4233, 0.6627], ["F", "4g", 0.2164, 0.0659, 0.6233], ["F", "4g", 0.4436, 0.2932, 0.0409]], "relaxed_in": "r²SCAN", "starting_structure": "a calculated one from the Alexandria database"}, "values": {"sites": {"Ba": {"Vzz_1e21_V_per_m2": 7.42, "asymmetry": 0.44, "isotope": "137Ba", "quadrupole_coupling_size_MHz": 42.3, "highest_NQR_line_MHz": 21.8}, "In": {"Vzz_1e21_V_per_m2": -10.7, "asymmetry": 0.11, "Vzz_axis": "at 28° to its shortest bond (to F)", "isotope": "115In", "quadrupole_coupling_size_MHz": 199, "highest_NQR_line_MHz": 33.1}, "F1": {"Vzz_1e21_V_per_m2": 22.7, "asymmetry": 0.29}, "F2": {"Vzz_1e21_V_per_m2": 7.67, "asymmetry": 0.35}, "F3": {"Vzz_1e21_V_per_m2": 8.26, "asymmetry": 0.36}}}, "ground_state": {"method": "r²SCAN", "program": "dft", "energy_above_hull_meV_per_atom": 91, "magnetic_order": "antiferromagnetic", "kind_of_order_is_decided_in_this_method": false}, "notes_on_the_results": {"notes": ["By Löwdin's projections, In's p orbital along the axis of Vzz holds 0.35 electrons, and the two across it 0.31 each on average. These counts move charge from anions to cations, so they compare only between sites with like neighbours, and to about 0.03 electron. In our tests an imbalance of under 0.2 electron followed the gradient poorly.", "The remaining notes are on the crystal's structure and ground state.", "The crystal's relaxation began in space group R-3m with 8 atoms in the primitive cell, and didn't keep that symmetry.", "Against the structure on which the magnetic orders were first compared, the lowest one's relaxation strains the crystal by up to 6.1% and shifts atoms by up to 0.35 Å."]}, "run_times": {"this_property": ["r²SCAN single point with electric field gradients (32 atoms, 224 k-points, spin-polarised): 76 s on 16 vCPUs (AMD EPYC).", "r²SCAN single point (32 atoms, 224 k-points, spin-polarised): 1.8 min on 16 vCPUs (AMD EPYC).", "Together these used 49 vCPU-minutes."]}}